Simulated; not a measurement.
{"formula": "Cu2CdSiS4", "space_group": "Pmn2_1", "property": "point defect", "of": {"defect": "Cu on Cd's site"}, "method": {"name": "DD-RSH-CAM supercell at one k-point, with the atoms held where r²SCAN left them after a search in PBEsol, and corrected for its size", "program": "VASP 6.6.1, with our DFT code for the band gap and the permittivities, and pydefect 0.10.1 for the correction", "known_error": "This sort of defect wasn't checked systematically, but donors' levels deeper than 0.1 eV were 0.4 eV from measured ones on average, and anion vacancies' 0.2 eV."}, "notes": ["Charges from +1 to −3 were calculated, in a supercell of 64 atoms whose images lie 11.8 Å apart. There, at one mean-value k-point, away from Γ, VASP relaxed 13 defect structures with PBEsol, and then, with r²SCAN, the best at each charge that the defect held. A relaxation stops, often at its first step in the second functional, once it is predicted to gain under 4 meV more in the first or 8 meV in the second, and that gain is counted. One that runs out of steps may have up to 50 meV left. The size correction (after Kumagai and Oba) uses a static permittivity of 8.5 to 9.7 by axis.", "Where Cu has a partly filled d or f shell, its levels are less sure, since its structures and spins are r²SCAN's, and a hybrid too can misplace such a shell.", "Only the nearest neighbours are listed, so longer bonds may be left out.", "The remaining notes are on the crystal's structure and ground state.", "r²SCAN puts Cu's and Ag's filled d levels too high, so such a compound's gap is typically 0.6 to 1.1 eV too narrow, and can close."], "values": {"host_band_gap_eV": 3.0, "stable_charges": [0, -1], "transition_levels": [{"charges": "0/-1", "above_valence_band_eV": 1.06, "below_conduction_band_eV": 1.94}]}, "structure": {"cell": {"a": 7.611, "b": 6.44, "c": 6.239}, "sites": [["Cu", "4b", 0.2484, 0.1752, 0], ["Cd", "2a", 0, 0.3468, 0.4969], ["Si", "2a", 0, 0.6809, 0.9934], ["S", "2a", 0, 0.359, 0.9042], ["S", "2a", 0, 0.7086, 0.3361], ["S", "4b", 0.2238, 0.8405, 0.8653]], "relaxed_in": "r²SCAN", "starting_structure": "a calculated one from the Materials Project"}, "ground_state": {"method": "r²SCAN", "program": "our DFT code", "energy_above_hull_meV_per_atom": 0, "magnetic_order": "none"}, "notes_on_the_results": {"notes": ["VASP then ran DD-RSH-CAM on two of the defect's structures and on the perfect cell, with the atoms held. Those are the states that were stable in r²SCAN or might become so, and the hybrid hasn't tested any other charge. The valence-band top is the perfect cell's highest level, moved by r²SCAN's step from its k-point to the true top, and the gap of 3.0 eV is DD-RSH-CAM's by our DFT code. DD-RSH-CAM's share of exact exchange falls from 100% at short range to 15% at long range, which is the inverse of the crystal's electronic permittivity, and is half way between at 0.4 Å. In our tests DD-RSH-CAM gives Cu₂O its measured gap, but makes those of CuCl, CuBr and CuI 0.5 to 0.8 eV too wide.", "As the Fermi level rises through the gap, the defect's charge goes from 0 to −1. (0/−1) lies 1.06 eV above the valence-band top and 1.94 eV below the conduction-band bottom. No positive state was found to be stable in the gap.", "Counting from the valence-band top, the study from r²SCAN's energies, in HSE06's gap of 2.3 eV, has (0/−1) shallow, about 0.13 eV from the valence-band top by a hydrogen-like model.", "At a charge of −1, it has 4 S at 2.32 to 2.39 Å, where Cd had 4 S at 2.55 Å. At a charge of 0, with one unpaired electron and 91% of the atoms' spin on one Cu, it has 4 S at 2.31 to 2.38 Å, where Cd had 4 S at 2.55 Å."]}, "run_times": {"this_property": ["Our DFT code, r²SCAN DFPT permittivity and Born charges with their ground state (16 atoms, 72 k-points, 72-point k-mesh for the density and further k-points of its own for the field's response): 91 s on 16 vCPUs (AMD EPYC).", "Our DFT code, RPA@r²SCAN dielectric matrix at one q-point with its ground state (16 atoms, 2 k-points, 1,276 empty bands, 150 eV screening cutoff): 29 s on 16 vCPUs (AMD EPYC).", "Our DFT code, DD-RSH-CAM single point (16 atoms, 54 k-points): 1.8 min on 16 vCPUs (AMD EPYC).", "Our DFT code, DD-RSH-CAM's screened stand-in single point with band energies (16 atoms, 54 k-points, bands at 1 k-point): 2.4 min on 16 vCPUs (AMD EPYC).", "Our DFT code, r²SCAN single point (16 atoms, 36 k-points): 34 s on 4 vCPUs (Intel Xeon).", "Our DFT code, HSE06 single point with band energies (16 atoms, 54 k-points, bands at 1 k-point): 2.4 min on 16 vCPUs (Intel Xeon).", "Our DFT code, r²SCAN single point with band energies (16 atoms, 64 k-points, bands at 4 k-points): 17 s on 4 vCPUs (AMD EPYC).", "Our DFT code, r²SCAN DFPT Γ-point phonons, permittivity and Born charges with their ground state (16 atoms, 72 k-points, 72-point k-mesh for the density and further k-points of its own for the field's response): 86 s on 16 vCPUs (AMD EPYC).", "pydefect, finite-size charge corrections, 13 runs: 2 to 3 s each on 4 vCPUs (AMD EPYC), summing to 37 s.", "Its runs, timed or not, include those on the perfect crystal, and the semilocal search for the defect's structures."]}}